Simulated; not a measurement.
{"fragment": "CHC", "formula": "C2H", "covered_by": "C*, 4 in the cell, or 4.0 a nm²", "face": "Rh(111)", "about": "Part of a network of reactions for the thermal atomic layer deposition of Rh on itself. The slab was cut from the crystal at rev-vdW-DF2's lattice (a = 3.811 Å), and is 6.6 Å thick, with its lowest 50% of atoms held. In rev-vdW-DF2's tests of this slab with Cl, CO and an adatom, a finer k-mesh than the energies' moved an energy of adsorption by up to 0.01 eV (0.6%), a wider cell (where the site was the same) by 0.04 eV (2.1%), and more held layers by 0.06 eV (3.0%), where the percentages are of those energies' mean size. The clean slab has no moment in rev-vdW-DF2, but r²SCAN+rVV10 has a magnetic state that is 3 meV an atom lower, which isn't used.", "method": "Plane-wave PAW DFT in our DFT code. rev-vdW-DF2 made the structures and vibrations, from starts that learned potentials proposed, and r²SCAN+rVV10, optB88-vdW and RPBE are single points on those structures. optB88-vdW is close kin to rev-vdW-DF2, so their agreement shows little. RPBE has no dispersion, so it binds large fragments too weakly, to the slab and to each other. A star marks what is adsorbed. Energies are electronic, with no zero-point energy unless they say so. PET-MAD ran with D3 dispersion. The slab is Rh64, with its lowest 32 atoms held, in a cell of 1.01 nm² by 22.5 Å, with a dipole correction. Its k-mesh is 2×2 shifted for structures and 3×3 shifted for energies, which are extrapolated from a Gaussian smearing of 0.2 eV. Each energy had a search for lower electronic states. rev-vdW-DF2's also tested for a magnet, and the other methods have spin only where it found one. In a bond or a structure the slab's atoms are marked (s) and the layer's (l), and z is from the slab's highest atom under the layer alone. Atoms count as bonded within 1.22 times the sum of their covalent radii plus 0.1 Å, and hollows of different stacking aren't told apart. Wavenumbers are with the slab held still, so by the reduced mass the stretch of a bond to one of its atoms is too low, by up to about half where that atom is much the lighter. The layer is held still too, so the stretch of a heavy atom's bond to one of its light atoms can be several times too low. The layer's copies are spectators, and whatever the equation names is added to them. Every structure has that same count, which stay whole on the slab but are arranged anew, and its energy is taken against the layer alone, as its own search arranged it, which needn't be the lowest way. What is added can squeeze the spectators into the rest of a small cell, which can cost more than on a wide face at this coverage. Only a metal atom that is added, bare or in a complex, may bond to spectators, and not if one of its ligands is their like. Any other bond to one counts as another species, and so as another step. Whether such a layer would form, or last at a process's temperature, isn't tested here.", "the_layer_alone_in_rev-vdW-DF2": {"copies_by_their_bonds": {"C to 3 Rh": 4}}, "known_errors": ["Against 9 binding energies of H, O and small molecules on Ru, Rh and Ir, derived from measurements, the mean absolute error was 0.33 eV (29% of the mean size) in rev-vdW-DF2, 0.49 (43%) in r²SCAN+rVV10, 0.33 (29%) in optB88-vdW and 0.29 (25%) in RPBE. In rev-vdW-DF2, all of them were too strong. RPBE's error is mostly that of NH₃ and two alkanes, which it binds too weakly or not at all. In rev-vdW-DF2, 7 differences between them of over 0.2 eV (0.61 on average) were 25% off, and 100% had the right sign. So rev-vdW-DF2 missed our pass mark (0.2 eV and 25%, with differences under 50% off and 85% right in sign). Trends between faces are barely tested. No measured case had a halogen, a precursor or a large ligand, or was on Mo or a compound.", "That check is of clean faces. Among spectators only two values were checked, water's binding among O on Ru and CO's barrier to burning among O on Rh (with 0.44 of a layer, against the measured 0.5), and the mean absolute error was 0.18 eV (20% of the mean size) in rev-vdW-DF2, 0.33 (37%) in r²SCAN+rVV10, 0.18 (21%) in optB88-vdW and 0.27 (30%) in RPBE. These are too few for a pass.", "A lower arrangement may exist. A fragment that is no step's reactant has seldom had such a start.", "Of 161 random states and tops on covered faces, a search twice as long from another seed found one lower by over 0.1 eV for 29 (18%), by 1.12 eV at most, and only a higher one for 25. It found one for 1 of the 2 that had none.", "In 14 random cases with no spin in the narrower cells, VASP's r²SCAN+rVV10 gave the saddles' heights over their two ends within 0.008 eV of this program's on average (1.0% of their mean size), and 0.04 eV at worst."], "search": "The learned potential PET-MAD relaxed 72 starts, and then 32 changes to the lowest. Some were set aside, as it bonded to a spectator (17 starts). Another learned potential relaxed the lowest again. DFT relaxed 5 of the proposed structures.", "reaction": "2 CH4(g) → CHC* + 3.5 H2(g)", "its_energy_eV": {"covered": {"rev-vdW-DF2": 2.96, "r²SCAN+rVV10": 3.15, "optB88-vdW": 3.05, "RPBE": 3.7, "range": "0.74 eV, 23% of their mean size (0.19 eV without RPBE)", "signs": "agree"}, "clean": {"rev-vdW-DF2": 2.44, "r²SCAN+rVV10": 2.57, "optB88-vdW": 2.57, "RPBE": 3.2}}, "rise_from_the_clean_face_eV": {"rev-vdW-DF2": 0.52, "r²SCAN+rVV10": 0.58, "optB88-vdW": 0.48, "RPBE": 0.5, "range": "0.10 eV, 19% of their mean size (0.10 eV without RPBE)", "signs": "agree"}, "in_rev-vdW-DF2": {"bonded": "C to 3 Rh; C to 2 Rh", "bonded_on_the_clean_face": "C to 3 Rh (×2)", "bonds_to_the_slab_Å": {"C1–Rh(s)": [1.89, 2.14, 2.16], "C2–Rh(s)": [2.13, 2.16]}, "own_bonds_Å": {"C1–C2": 1.34, "C2–H3": 1.09}, "bader_charge_e": -0.38, "bader_charges_e": {"C1": -0.3, "C2": -0.23, "H3": 0.15}, "work_function_eV": {"the_layer_alone": 5.79, "with_it": 5.5}, "wavenumbers_cm-1": "215 260 281 407 496 687 839 1446 3158", "to_the_nearest_spectators_Å": ["C2–C(l) 3.25", "C1–C(l) 3.93", "C1–C(l) 4.07"], "structure_Å": "C1 0.00 0.00 1.31; C2 1.08 -0.69 1.69; H3 1.59 -1.02 2.59; Rh(s) -1.16 0.68 -0.02; Rh(s) 0.23 -1.73 0.04; Rh(s) 1.61 0.59 0.03; C(l) 3.05 -3.18 1.04; C(l) -3.81 -0.93 0.98; C(l) 1.58 3.74 1.01"}, "run_times": ["a search for a fragment's layers with the learned potential PET-MAD (78 atoms): 1,250 s on 16 vCPUs (AMD EPYC).", "anneals by molecular dynamics, and relaxations with a learned potential, and not DFT (68 atoms): 136 s on one shared H100.", "relaxations with a learned potential, and not DFT, 2 runs (68 to 71 atoms): 1 s each on one shared H100.", "rev-vdW-DF2 relaxation of a slab in our DFT code, 9 runs (68 to 71 atoms): 26 to 140 s each on 16 vCPUs (AMD EPYC, Intel Xeon).", "rev-vdW-DF2 single point on a slab in our DFT code, with a search for lower electronic states, 4 runs (68 to 71 atoms): 28 to 396 s each on 16 vCPUs (AMD EPYC, Intel Xeon).", "a search for a fragment's poses with the learned potential PET-MAD (67 atoms): 129 s on 16 vCPUs (AMD EPYC).", "a search for a fragment's poses among spectators with the learned potential PET-MAD (71 atoms): 285 s on 16 vCPUs (Intel Xeon).", "r²SCAN+rVV10 single point on a slab in our DFT code, with a search for lower electronic states, 2 runs (68 to 71 atoms): 116 to 246 s each on 16 vCPUs (AMD EPYC, Intel Xeon).", "optB88-vdW single point on a slab in our DFT code, with a search for lower electronic states, 2 runs (68 to 71 atoms): 47 to 49 s each on 16 vCPUs (AMD EPYC).", "RPBE single point on a slab in our DFT code, with a search for lower electronic states, 2 runs (68 to 71 atoms): 29 to 102 s each on 16 vCPUs (AMD EPYC, Intel Xeon).", "rev-vdW-DF2 force constants of an adsorbate by finite differences in our DFT code (71 atoms): 697 s on 16 vCPUs (Intel Xeon)."]}